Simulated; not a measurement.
{"formula": "K2Ag2PaSe4", "space_group": "C2/m", "property": "band gap", "method": {"name": "HSE06, without phonons or spin–orbit coupling", "program": "dft", "known_error": "We have no test on such magnets, and in our tests on four magnetic dioxides of actinides HSE06 missed the measured gap by 0.3 eV on average."}, "notes": ["Whether the gap is direct is judged in the zone of the magnetic cell, which is twice as large as the crystal's primitive cell and folds its bands.", "Spin–orbit coupling, which is left out, splits a partly filled f shell, and may change this gap markedly.", "The remaining notes are on the crystal's structure and ground state.", "Few compounds of Pa have been made, so a missing competing phase is likelier than usual.", "A partly filled 5f shell has several states in r²SCAN, and a calculation can end in one that is up to 0.1 eV per atom above the lowest, with another gap and another ranking of the magnetic orders.", "r²SCAN puts the filled 5f levels of protactinium too high and the empty ones too low, so the real gap may be much wider than r²SCAN's.", "r²SCAN+rVV10 can choose the wrong magnetic order, or give one to a crystal that really has none."], "caution": "The crystal's structure or ground state is in some doubt; see the notes after the results.", "values": {"band_gap_eV": 1.96, "gap_type": "direct", "least_direct_gap_eV": 1.96, "band_gap_with_spin_orbit_eV": null}, "structure": {"cell": {"a": 15.36, "b": 4.241, "c": 7.889, "beta": 110.69}, "sites": [["K", "4i", 0.1355, 0, 0.5724], ["Ag", "4i", 0.3164, 0, 0.0128], ["Pa", "2a", 0, 0, 0], ["Se", "4i", 0.1967, 0, 0.206], ["Se", "4i", 0.4895, 0, 0.2446]], "relaxed_in": "r²SCAN+rVV10", "starting_structure": "a calculated one from the Alexandria database"}, "ground_state": {"method": "r²SCAN+rVV10", "program": "dft", "energy_above_hull_meV_per_atom": 0, "band_gap_eV": 0.77, "band_gap_with_spin_orbit_eV": 0.64, "magnetic_order": "antiferromagnetic"}, "notes_on_the_results": {"notes": ["HSE06 with spin–orbit coupling isn't set up here for magnets. The change that the coupling makes in r²SCAN+rVV10 would leave a gap of 1.83 eV, but what it does to this partly filled shell there needn't hold in HSE06.", "The remaining notes are on the crystal's structure and ground state.", "The ground state's moments on protactinium are the spins alone, without the orbital moments that spin–orbit coupling brings. The real moments on protactinium, and their order, may be quite different, or they may vanish.", "The ground state's band edges weren't searched for again with spin–orbit coupling, so its gap with that may be too wide."]}, "run_times": {"this_property": ["HSE06 single point with band energies, 2 runs (18 atoms, 18 k-points, bands at 6 k-points, spin-polarised): 18 to 38 min each on 16 vCPUs (Intel Xeon).", "PBEsol+U single point, 2 runs (18 atoms, 8 k-points, spin-polarised): 38 s to 10 min each on 4 vCPUs (Intel Xeon).", "PBEsol+U search for the lowest filling of the orbitals (18 atoms, 8 k-points, spin-polarised, light settings): 7.5 min on 4 vCPUs (Intel Xeon).", "Together these used 16 vCPU-hours."]}}